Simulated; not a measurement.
{"formula": "Na2CaNpF8", "space_group": "I-4m2", "property": "Mössbauer parameters", "of": {"nucleus": "237Np"}, "method": {"name": "r²SCAN", "program": "dft", "known_error": "In our tests its isomer shifts missed 6 measured ones by 6 mm/s on average, of a range of 92."}, "notes": ["The parameters are for atoms at rest. They are calculated with harder PAW data than usual. Velocities are for the γ ray of 59.54 keV. They are calculated without the U, on the structure and in the magnetic order that r²SCAN+U gave. The coupling is eQVzz, for the ground level's tabulated quadrupole moment Q of +3886 mb (Stone, IAEA, INDC(NDS)-0833, 2021).", "The isomer shift is against NpAl₂, from the density at the nucleus by a straight line that is fitted to the measured shifts of 6 sites. So few sites, of which only one is in a metal, make the known error itself unsure. The one of Np(VI) was missed by 16 mm/s when it was left out of the fit. We haven't compared this nucleus's calculated couplings with measured ones.", "Spin–orbit coupling is left out, which can move the gradients at and beside Np. In our tests it moved some heavy elements' by next to nothing, and Bi's in Bi₂Se₃ by over half.", "The gradients are those of the magnetic state, whose order, uneven filling of the orbitals or slight distortion can give a site a gradient or an asymmetry that the structure's symmetry forbids.", "The remaining notes are on the crystal's structure and ground state.", "The ground state's moments on neptunium are the spins alone, without the orbital moments that spin–orbit coupling brings. The real moments on neptunium, and their order, may be quite different, or they may vanish.", "With spin–orbit coupling a gap in r²SCAN+U is usually too narrow, so it needn't be nearer the real one than the gap without.", "r²SCAN+U can choose the wrong magnetic order, or give one to a crystal that really has none."], "caution": "The crystal's structure or ground state is in some doubt; see the notes after the results.", "structure": {"cell": {"a": 5.455, "c": 10.857}, "sites": [["Na", "2a", 0, 0, 0], ["Na", "2c", 0, 0.5, 0.25], ["Ca", "2b", 0, 0, 0.5], ["Np", "2d", 0, 0.5, 0.75], ["F", "16j", 0.2355, 0.2564, 0.628]], "relaxed_in": "r²SCAN+U (U = 1 eV on Np)", "starting_structure": "a calculated one from the Alexandria database"}, "values": {"sites": {"Np": {"isomer_shift_mm_per_s": -5, "quadrupole_coupling_mm_per_s": null}}}, "ground_state": {"method": "r²SCAN+U", "program": "dft", "energy_above_hull_meV_per_atom": 0, "magnetic_order": "ferromagnetic", "kind_of_order_is_decided_in_this_method": false}, "notes_on_the_results": {"notes": ["At Np the calculation gives a quadrupole coupling eQVzz of −5.82 mm/s, from Vzz = −2.97 along c and η = 0, with Vzz in 10²¹ V/m².", "No quadrupole coupling is given as a value, since the f shell may be partly filled, and this calculation can't be relied on for which of its orbitals are filled.", "No hyperfine field is given, since at Np it usually comes mostly from the 5f electrons' orbital moment, which needs spin–orbit coupling.", "The remaining notes are on the crystal's structure and ground state.", "The magnetic order is undecided, since the lowest states are too close to rank with confidence.", "The electrons with a U may settle in several states, and this is the lowest that a search found in this cell."]}, "run_times": {"this_property": ["r²SCAN single point, 2 runs (12 atoms, spin-polarised): 19 s (75 k-points) and 30 s (245 k-points) on 4 vCPUs (AMD EPYC).", "r²SCAN single point with electric field gradients (12 atoms, 245 k-points, spin-polarised, 800 eV cutoff): 67 s on 4 vCPUs (AMD EPYC).", "Together these used 7.7 vCPU-minutes."]}}